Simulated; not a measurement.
{"formula": "FePdAs6", "space_group": "C2/m", "property": "orbital make-up of the electronic states", "method": {"name": "r²SCAN, with Löwdin's projections of the states", "program": "our DFT code", "known_error": "In our tests on 61 crystals, our DFT code and VASP agreed within 0.05 eV on a centre and 1 point on a share nine times in ten, but another choice of orbitals often changes a share by 10 to 60% of itself, and typically moves a centre by 0.1 eV, or by 0.3 for an early metal's d and 0.7 for a metal's p."}, "notes": ["Our DFT code projects the states on free atoms' orbitals, made orthogonal by Löwdin's method, and our own script averages over energy, so counts and shares are approximate.", "A shell's centre is the mean energy of the middle 80% of its filled states, over all its element's atoms, and its marks are the means around their 10% and 90% points. Its count includes its share of the bonds, so a formally empty shell has one too.", "Energies are from the Fermi level, and states are counted down to −12 eV, or −17 for As 4s and As 4p. A shell may have gaps between its marks, so its centre is a mean and needn't be a level. Weight in a distant band can pull a mark far out, and the centre too.", "Densities of states are of both spins, and are converged to about 5%, except beside narrow peaks and in dips. Those at the Fermi level are averaged over about 0.1 eV, so beside a steep edge they take in its tail.", "The rest of the states lies in shells that aren't named, such as most elements' outer s, or in no orbital, as between the atoms. Most metals' empty p shells aren't projected on, so their neighbours' counts and shares take in part of that weight."], "caution": "The crystal's structure or ground state is in some doubt; see the notes after the results.", "structure": {"cell": {"a": 11.837, "b": 8.388, "c": 8.413, "beta": 134.7}, "sites": [["Fe", "4e", 0.25, 0.25, 0], ["Pd", "4f", 0.25, 0.25, 0.5], ["As", "4i", 0.1423, 0, 0.2852], ["As", "4i", 0.1658, 0, 0.0143], ["As", "8j", 0.0112, 0.352, 0.8579], ["As", "8j", 0.1471, 0.154, 0.6592]], "relaxed_in": "r²SCAN", "starting_structure": "a calculated one from the Alexandria database"}, "values": {"filled_shells": {"Fe 3d": {"electrons_per_atom": 7.0, "centre_eV": -1.81, "lower_mark_eV": -4.0, "upper_mark_eV": -0.9}, "Pd 4d": {"electrons_per_atom": 9.0, "centre_eV": -4.59, "lower_mark_eV": -6.3, "upper_mark_eV": -3.0}, "As 4s": {"electrons_per_atom": 1.7, "centre_eV": -11.34, "lower_mark_eV": -14.1, "upper_mark_eV": -6.2}, "As 4p": {"electrons_per_atom": 3.3, "centre_eV": -3.87, "lower_mark_eV": -8.5, "upper_mark_eV": -1.4}}, "states_at_the_fermi_level_per_eV_per_atom": 0.014, "mean_states_per_eV_per_atom_in_ranges_from_the_fermi_level": {"−1.5 to 0 eV": 0.53, "−0.3 to 0 eV": 0.014, "0 to 0.3 eV": 0.052, "0 to 1.5 eV": 0.41}, "shares_at_the_fermi_level_percent": {"As 4p": 41, "Fe 3d": 20, "Pd 4d": 18, "As 4s": 16, "the rest": 5}, "states_at_the_fermi_level_per_eV_per_atom_of_its_element": {"Fe 3d": 0.022, "Pd 4d": 0.021, "As 4s": 0.003, "As 4p": 0.008}}, "ground_state": {"method": "r²SCAN", "program": "our DFT code", "energy_above_hull_meV_per_atom": 0, "magnetic_order": "none"}, "notes_on_the_results": {"notes": ["Within 1.5 eV of the Fermi level the density of states, per eV and atom and averaged over about 0.1 eV, is highest (1.11) at −1.20 eV. Within 1.5 eV of the Fermi level it is lowest (0.010) at −0.05 eV.", "The remaining notes are on the crystal's structure and ground state.", "The ground state's bands, in r²SCAN, touch or overlap only slightly, and that functional can close a real gap."]}, "run_times": {"this_property": ["Our DFT code, r²SCAN single point with density of states (16 atoms, 6×6×6 k-mesh, 11×11×11 k-mesh for the density of states): 76 s on 16 vCPUs (AMD EPYC)."]}}